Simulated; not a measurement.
{"formula": "TlSO3Cl", "space_group": "R-3m", "property": "effective masses", "method": {"name": "r²SCAN without spin–orbit coupling or phonons, as the bare bands' conductivity masses, averaged over each edge's carriers at 300 K", "program": "The DFT code and BoltzTraP2 26.3.1", "known_error": "We have no test on bands as narrow as its holes', whose masses depend strongly on the functional, and whose real carriers often hop as small polarons, while in our tests the electrons' masses of 12 semiconductors were 8% off HSE06's."}, "notes": ["A carrier's mass is the harmonic mean over directions.", "The distance to the next band is the least at one k-point, among the states within 0.1 eV of the edge.", "Spin–orbit coupling on its heavy atoms can change the masses markedly.", "Values are capped at 50 mₑ. A heavier mass is only rough, and the interpolation's noise can make it far too light.", "Coordinates of k are in the reciprocal axes of the conventional cell.", "The remaining notes are on the crystal's structure and ground state.", "The gap in r²SCAN is typically 20 to 30% too narrow, by our tests.", "With spin–orbit coupling a gap in r²SCAN is usually too narrow, so it needn't be nearer the real one than the gap without."], "caution": "Some of these results are doubtful; see the notes after them.", "structure": {"cell": {"a": 5.913, "c": 22.329}, "sites": [["Tl", "3a", 0, 0, 0], ["Tl", "3b", 0, 0, 0.5], ["S", "6c", 0, 0, 0.2471], ["Cl", "6c", 0, 0, 0.3446], ["O", "18h", 0.138, 0.862, 0.7665]], "relaxed_in": "r²SCAN", "starting_structure": "a calculated one, made by putting other elements into a structure from the Materials Project or the Crystallography Open Database and relaxing it with the learned potential PET-OMat"}, "values": {"electron_mass_mₑ": 1.5, "electron_masses_by_direction_mₑ": {"in the ab plane": 3.4, "along c": 0.69}, "electron_density_of_states_mass_mₑ": 3.3, "effective_density_of_conduction_states_at_300_K_per_cm3": 1.5e+20, "conduction_bottom_at": "near k = (0, 0, 1)", "distance_to_the_next_conduction_band_eV": 0.53, "hole_mass_mₑ": 7.7, "hole_masses_by_direction_mₑ": {"in the ab plane": 5.1, "along c": "over 50"}, "hole_density_of_states_mass_mₑ": 27, "effective_density_of_valence_states_at_300_K_per_cm3": 3.4e+21, "valence_top_at": "near k = (0.19, 0.24, 1.47)", "distance_to_the_next_valence_band_eV": 0.02}, "ground_state": {"method": "r²SCAN", "program": "dft", "energy_above_hull_meV_per_atom": 0, "magnetic_order": "none"}, "notes_on_the_results": {"notes": ["Holes, whose edge lies at a point near k = (0.19, 0.24, 1.47): 5.14 mₑ in the ab plane and 330 along c, with a harmonic mean of 7.65. Their density-of-states mass, with all bands and valleys, is 26.6 mₑ. At the edge's own wavevector, the next band lies 0.18 eV lower. Among the states within 0.1 eV of the edge, that vertical distance falls to about 0.02 eV.", "HSE06 puts the valence top at zone-boundary point k = (0, 0.5, 1), so the holes' masses may differ from these.", "The remaining notes are on the crystal's structure and ground state.", "The crystal's relaxation began in space group R32 with 12 atoms in the primitive cell, and ended within 0.03 Å of the higher symmetry of space group R-3m."]}, "run_times": {"this_property": ["r²SCAN single point with band energies, 2 runs (12 atoms, 49 k-points): 9 s (bands at 2 k-points) and 22 s (bands at 32 k-points) on 4 vCPUs (Intel Xeon).", "r²SCAN single point with band energies, 4 runs (12 atoms, 49 k-points): from 11 s (bands at 248 k-points) to 40 s (bands at 320 k-points) on 16 vCPUs (Intel Xeon), summing to 97 s.", "BoltzTraP2, band interpolation and Boltzmann transport (12 atoms, 5 bands, 455 irreducible k-points): 7 s on 4 vCPUs (AMD EPYC).", "Together these used 28 vCPU-minutes."]}}